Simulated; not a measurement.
{"formula": "TlLaCu2F8", "space_group": "I422", "property": "relaxed structure and formation energy", "method": {"name": "r²SCAN", "program": "our DFT code", "known_error": "On oxides and halides in our tests, it missed measured formation enthalpies by 0.07 eV per atom and volumes by 1% on average. Its competing phases and elements may have used any of our builds. Put on one zero, their energies agreed within 0.13 meV per atom in nine of ten, but about one magnetic run in fifty ended in another state."}, "notes": ["A learned potential took the relaxation's first steps, and DFT finished it. No distortion of lower symmetry was looked for, except any that an order of spins or orbitals brings, so the crystal may be unstable against one.", "The values with spin–orbit coupling rest on a further run, with no atom moved and the spins started along c. All the others leave it out. In our tests on six compounds, our DFT code and VASP differed by 0.01 eV per atom on average in the coupling's effect on the formation energy.", "The hull is built from a list of measured and predicted phases of these elements, in the same method. Most of those were relaxed by a learned potential and then loosely by DFT, which in a few left the potential's cell as it was.", "In our tests the cohesive energies of 22 transition metals missed by 0.4 eV per atom on average, and a compound carries its elements' errors in proportion.", "Without spin–orbit coupling, which lowers free atoms of Tl, Pb, Bi and Po, the cohesive energy is too high.", "Through its 8 F, Tl shares edges with 4 La, and corners with 8 Cu. Through its 8 F, La shares edges with 4 Tl, and corners with 8 Cu. Through its 4 F, Cu shares corners with 4 Tl and 4 La.", "Our list of phases has no other structure of this formula, so none was compared.", "r²SCAN can choose the wrong magnetic order, or give one to a crystal that really has none."], "caution": "Some of these results are doubtful; see the notes after them.", "structure": {"cell": {"a": 5.922, "c": 10.622}, "sites": [["Tl", "2a", 0, 0, 0], ["La", "2b", 0, 0, 0.5], ["Cu", "4d", 0, 0.5, 0.25], ["F", "16k", 0.1347, 0.3131, 0.6276]], "relaxed_in": "r²SCAN", "before_relaxation": {"source": "a calculated one, made by putting other elements into a structure from the Materials Project or the Crystallography Open Database and relaxing it with the learned potential PET-OMat", "space_group": "I422", "cell": {"a": 6.021, "c": 10.666}, "sites": [["Tl", "2a", 0, 0, 0], ["La", "2b", 0, 0, 0.5], ["Cu", "4d", 0, 0.5, 0.25], ["F", "16k", 0.132, 0.3113, 0.6263]]}}, "values": {"formation_energy_eV_per_atom": -2.709, "energy_above_hull_meV_per_atom": 47, "cohesive_energy_eV_per_atom": 4.45, "band_gap_eV": 1.99, "gap_is_direct": false, "least_direct_gap_eV": 2.06, "density_g_per_cm3": 5.55, "volume_Å3_per_atom": 15.52, "magnetic_order": "ferromagnetic", "kind_of_order_is_decided_in_this_method": false, "net_moment_μB_per_formula_unit": 2.0, "formation_energy_with_spin_orbit_eV_per_atom": -2.693, "band_gap_with_spin_orbit_eV": 1.98, "dimensions_of_bonding": 3, "is_polar": false, "nearest_neighbours_Å": {"Cu–F": 1.88, "La–F": 2.43, "Tl–F": 2.78}, "neighbours": {"Tl": "8 F at 2.78 Å [TlF₈ square antiprism]", "La": "8 F at 2.43 Å [LaF₈ square antiprism]", "Cu": "4 F at 1.88 Å [CuF₄ square]", "F": "1 Cu at 1.88 Å, 1 La at 2.43 Å and 1 Tl at 2.78 Å"}, "shortest_distances_of_other_pairs_Å": {"Tl–Cu": 3.98, "La–Cu": 3.98}, "lowest_mixture_of_other_formulas": [{"formula": "TlCuF3", "space_group": "I4/mcm", "share_of_atoms": 0.417, "formation_energy_eV_per_atom": -1.91, "structure_is_from": "our own calculations"}, {"formula": "LaF3", "space_group": "P-3c1", "share_of_atoms": 0.333, "formation_energy_eV_per_atom": -4.508, "structure_is_from": "the Materials Project"}, {"formula": "CuF2", "space_group": "P2_1/c", "share_of_atoms": 0.25, "formation_energy_eV_per_atom": -1.833, "structure_is_from": "the Materials Project"}], "energy_above_that_mixture_meV_per_atom": 47}, "notes_on_the_results": {"notes": ["Another state ties with parallel spins, which are shown by convention.", "The lowest orders that were compared lie within 1 meV per magnetic atom of each other, so in this method the crystal would order only below about 10 K, if at all, unless other pairs of spins couple more strongly.", "The formation energy is relative to hcp Tl, double hcp La, fcc Cu and F₂ molecules.", "The magnetic order is undecided, since the lowest states are too close to rank with confidence.", "The gap depends on the order: in r²SCAN and on the same k-points, another state, with opposed spins and no net moment, has a gap that is 0.10 eV wider.", "The band gap is indirect, from a point near k = (0.2, 0, 1) to the zone-boundary point k = (0.5, 0.5, 0). Both edges of the gap belong to the minority spin. The least direct gap within one spin lies at a point near k = (0.33, 0.33, 1). Here k is in the reciprocal axes of the conventional cell.", "Without a U, the gap in r²SCAN of a compound with moments on an open d shell can be several times too narrow."]}, "run_times": {"relaxation_and_ground_state": ["The learned potential PET-MAD, first guess at the structure, which DFT may not use (12 atoms): 10 s on 4 vCPUs (AMD EPYC).", "Our DFT code, r²SCAN single point, 9 runs: from 8 s (12 atoms, 32 k-points, light settings) to 20 s (24 atoms, 16 k-points, spin-polarised, light settings) on 4 vCPUs (Intel Xeon), summing to 2.5 min.", "Our DFT code, r²SCAN single point (24 atoms, 32 k-points, spin-polarised, light settings): 10 s on 16 vCPUs (Intel Xeon).", "Our DFT code, r²SCAN relaxation, 3 runs (spin-polarised): from 7 s (12 atoms, 75 k-points, 6 steps) to 24 s (24 atoms, 100 k-points, 2 steps) on 16 vCPUs, summing to 43 s.", "Our DFT code, r²SCAN single point with band energies (12 atoms, 200 k-points, bands at 41 k-points, spin-polarised): 14 s on 16 vCPUs (Intel Xeon).", "Our DFT code, r²SCAN single point with band energies, 2 runs (12 atoms, spin-polarised): 30 s (32 k-points, bands at 17 k-points) and 40 s (200 k-points, bands at 23 k-points) on 4 vCPUs (Intel Xeon).", "Our DFT code, r²SCAN+SOC single point with band energies (12 atoms, 32 k-points, bands at 17 k-points): 16 s on 16 vCPUs (Intel Xeon).", "Together these used 37 vCPU-minutes."]}}